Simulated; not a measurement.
{"formula": "TlPdBr3", "space_group": "C2/c", "property": "orbital make-up of the electronic states", "method": {"name": "r²SCAN+rVV10, with Löwdin's projections of the states", "program": "our DFT code", "known_error": "In our tests on 61 crystals, our DFT code and VASP agreed within 0.05 eV on a centre and 1 point on a share nine times in ten, but another choice of orbitals often changes a share by 10 to 60% of itself, and typically moves a centre by 0.1 eV, or by 0.3 for an early metal's d and 0.7 for a metal's p."}, "notes": ["Our DFT code projects the states on free atoms' orbitals, made orthogonal by Löwdin's method, and our own script averages over energy, so counts and shares are approximate.", "A shell's centre is the mean energy of the middle 80% of its filled states, over all its element's atoms, and its marks are the means around their 10% and 90% points. Its count includes its share of the bonds, so a formally empty shell has one too.", "Energies are from the valence-band top, and states are counted down to −12 eV, or −17 for Tl 6s, Tl 6p and Br 4p. A shell may have gaps between its marks, so its centre is a mean and needn't be a level. Weight in a distant band can pull a mark far out, and the centre too.", "The shares of the highest filled and the lowest empty state are means over any states that are degenerate with them. Those within 0.3 eV can differ, since a flatter band nearby can outweigh that state.", "The rest of the states lies in shells that aren't named, such as most elements' outer s, or in no orbital, as between the atoms. Most metals' empty p shells aren't projected on, so their neighbours' counts and shares take in part of that weight.", "These states are calculated without spin–orbit coupling, which would split Br 4p and Tl 6p."], "caution": "The crystal's structure or ground state is in some doubt; see the notes after the results.", "values": {"filled_shells": {"Tl 6s": {"electrons_per_atom": 2.0, "centre_eV": -3.98, "lower_mark_eV": -5.3, "upper_mark_eV": -1.1}, "Tl 6p": {"electrons_per_atom": 0.8, "centre_eV": null, "lower_mark_eV": null, "upper_mark_eV": -0.8}, "Pd 4d": {"electrons_per_atom": 8.9, "centre_eV": -2.01, "lower_mark_eV": -4.6, "upper_mark_eV": -0.5}, "Br 4p": {"electrons_per_atom": 5.3, "centre_eV": -2.6, "lower_mark_eV": -4.9, "upper_mark_eV": -0.7}}, "shares_within_0.3_eV_of_the_valence_band_top_percent": {"Br 4p": 47, "Pd 4d": 43, "Tl 6s": 6, "Tl 6p": 1, "the rest": 3}, "shares_within_0.3_eV_of_the_conduction_band_bottom_percent": {"Br 4p": 45, "Pd 4d": 45, "Tl 6p": 3, "the rest": 6}, "shares_of_the_highest_filled_state_percent": {"Br 4p": 47, "Pd 4d": 43, "Tl 6s": 7, "Tl 6p": 1, "the rest": 2}, "shares_of_the_lowest_empty_state_percent": {"Pd 4d": 46, "Br 4p": 42, "Tl 6p": 5, "the rest": 7}}, "structure": {"cell": {"a": 7.201, "b": 11.504, "c": 7.234, "beta": 90.13}, "sites": [["Tl", "4e", 0, 0.3429, 0.25], ["Pd", "4a", 0, 0, 0], ["Br", "4e", 0, 0.8561, 0.25], ["Br", "8f", 0.2202, 0.4123, 0.6331]], "relaxed_in": "r²SCAN+rVV10", "starting_structure": "a calculated one from the Alexandria database"}, "ground_state": {"method": "r²SCAN+rVV10", "program": "our DFT code", "energy_above_hull_meV_per_atom": 27, "magnetic_order": "none"}, "notes_on_the_results": {"notes": ["Part of Tl 6p lies far down, among the s bands, which pull its lower mark down to −14.8 eV, and can pull its centre too, which comes out at −4.41 eV, so neither is given as a value.", "The remaining notes are on the crystal's structure and ground state.", "The crystal's relaxation began in space group P-1 with 10 atoms in the primitive cell, and ended within 0.03 Å of the higher symmetry of space group C2/c.", "In our tests on compounds of Rh, Ir, Pd, Pt or Au with oxygen or a halogen, so narrow a gap in r²SCAN+rVV10 was typically 45 to 65% narrower than HSE06's, which may itself be too wide."]}, "run_times": {"this_property": ["Our DFT code, r²SCAN+rVV10 single point with density of states (10 atoms, 100 k-points, 648-point k-mesh for the density of states): 67 s on 16 vCPUs (Intel Xeon)."]}}